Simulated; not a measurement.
{"formula": "Ba2MgZn3Al4", "space_group": "P-4m2", "property": "relaxed structure and formation energy", "method": {"name": "r²SCAN", "program": "dft", "known_error": "On alloys and other crystals with few anions or none in our tests, it missed measured formation enthalpies by 0.05 eV per atom and volumes by 1.5% on average. Its competing phases and elements may have used any of our builds. Put on one zero, their energies agreed within 0.13 meV per atom in nine of ten, but about one magnetic run in fifty ended in another state."}, "notes": ["A learned potential took the relaxation's first steps, and DFT finished it. No distortion of lower symmetry was looked for, except any that an order of spins or orbitals brings, so the crystal may be unstable against one.", "The hull is built from a list of measured and predicted phases of these elements, in the same method. Most of those were relaxed by a learned potential and then loosely by DFT, which in a few left the potential's cell as it was.", "The states at the Fermi level are averaged over about 0.1 eV.", "A label such as Zn1 counts that element's sites, in the structure's order.", "Our list of phases has no other structure of this formula, so none was compared."], "values": {"formation_energy_eV_per_atom": -0.212, "energy_above_hull_meV_per_atom": 51, "cohesive_energy_eV_per_atom": 2.67, "band_gap_eV": 0.0, "states_at_fermi_level_per_eV_per_atom": 0.44, "unenhanced_sommerfeld_coefficient_mJ_per_K2_per_mol_of_atoms": 1.04, "density_g_per_cm3": 4.26, "volume_Å3_per_atom": 23.52, "magnetic_order": "none", "dimensions_of_bonding": 3, "is_polar": false, "nearest_neighbours_Å": {"Zn–Al": 2.68, "Mg–Al": 2.76, "Ba–Zn": 3.48}, "neighbours": {"Ba": "6 Zn (4 at 3.48 and 2 at 3.70 Å), 8 Al (4 at 3.48 and 4 at 3.59 Å) and 2 Mg at 3.70 Å", "Mg": "4 Al at 2.76 Å, 4 Zn at 3.21 Å and 4 Ba at 3.70 Å [distorted cuboctahedron]", "Zn1": "4 Al at 2.76 Å, 4 Mg at 3.21 Å and 4 Ba at 3.70 Å [distorted cuboctahedron]", "Zn2": "5 Al (4 at 2.68 and 1 at 2.69 Å) and 4 Ba at 3.48 Å", "Al1 and Al2": "4 Zn at 2.68 Å, 4 Al at 3.21 Å and 4 Ba at 3.59 Å [distorted cuboctahedron]", "Al3": "3 Zn (1 at 2.69 and 2 at 2.76 Å), 2 Mg at 2.76 Å and 4 Ba at 3.48 Å"}, "lowest_mixture_of_other_formulas": [{"formula": "BaZnAl3", "space_group": "I4mm", "share_of_atoms": 0.527, "formation_energy_eV_per_atom": -0.29, "structure_is_by_analogy": true}, {"formula": "Ba2Zn9Al", "space_group": "C2", "share_of_atoms": 0.23, "formation_energy_eV_per_atom": -0.272, "structure_is_from": "our own calculations"}, {"formula": "BaMg9Zn2", "space_group": "I4_1/amd", "share_of_atoms": 0.133, "formation_energy_eV_per_atom": -0.113, "structure_is_from": "Alexandria"}, {"formula": "Ba7Al10", "space_group": "R-3m", "share_of_atoms": 0.11, "formation_energy_eV_per_atom": -0.299, "structure_is_from": "the Materials Project"}], "energy_above_that_mixture_meV_per_atom": 51}, "structure": {"cell": {"a": 4.543, "c": 11.395}, "sites": [["Ba", "2g", 0, 0.5, 0.2566], ["Mg", "1a", 0, 0, 0], ["Zn", "1b", 0.5, 0.5, 0], ["Zn", "2g", 0, 0.5, 0.6254], ["Al", "1c", 0.5, 0.5, 0.5], ["Al", "1d", 0, 0, 0.5], ["Al", "2g", 0, 0.5, 0.8618]], "relaxed_in": "r²SCAN", "before_relaxation": {"source": "a calculated one from the Alexandria database", "space_group": "P-4m2", "cell": {"a": 4.566, "c": 11.459}, "sites": [["Ba", "2g", 0, 0.5, 0.2563], ["Mg", "1a", 0, 0, 0], ["Zn", "1b", 0.5, 0.5, 0], ["Zn", "2g", 0, 0.5, 0.6258], ["Al", "1c", 0.5, 0.5, 0.5], ["Al", "1d", 0, 0, 0.5], ["Al", "2g", 0, 0.5, 0.8619]]}}, "notes_on_the_results": {"notes": ["The formation energy is relative to bcc Ba, hcp Mg, hcp Zn and fcc Al.", "No lower state came from starting with parallel spins."]}, "run_times": {"relaxation_and_ground_state": ["The learned potential PET-MAD, first guess at the structure, which DFT may not use (10 atoms): 12 s on 4 vCPUs (AMD EPYC).", "r²SCAN single point, 5 runs (10 atoms): from 9 s (128 k-points, light settings) to 23 s (128 k-points, spin-polarised, light settings) on 4 vCPUs (AMD EPYC), summing to 81 s.", "r²SCAN relaxation, 2 runs (10 atoms, 4 steps): 10 s (192 k-points) and 15 s (384 k-points) on 16 vCPUs (AMD EPYC).", "r²SCAN single point with band energies (10 atoms, 196 k-points, bands at 93 k-points): 9 s on 16 vCPUs (AMD EPYC).", "Together these used 15 vCPU-minutes."]}}